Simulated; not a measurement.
{"material": "monolayer ZrSe₃ on ZrC(100)", "family": "contacts to monolayer semiconductors", "design": {"channel": "ZrSe3", "contact": "ZrC", "face": null}, "system": "monolayer ZrSe₃ on ZrC(100)", "channel": "ZrSe₃", "contact": "ZrC", "contact_structure": "rock salt", "contact_face": "(100)", "method": "One unstrained sheet on a slab of the contact, relaxed in r²SCAN+rVV10 by our DFT code, with 0.1 eV of Gaussian smearing, from a structure that the learned potential PET-MAD had chosen and relaxed. The Fermi level and the electrostatic potential are from r²SCAN+rVV10 single points in our DFT code. The work of separation is from r²SCAN+rVV10 single points on the whole and its two parts, in our DFT code. The free sheet's HSE06 band edges, from our DFT code, with corrections for spin–orbit coupling and the k-mesh from r²SCAN+rVV10 in VASP 6.6.1 (our patched build), are placed by the electrostatic potential at the sheet's innermost atoms. The values are the cells' weighted mean. The sheet can shift the work function even of this contact's underside, so that is taken from a single point on each bare slab, with the contact's atoms left in place, in r²SCAN+rVV10 in our DFT code. The change in the vacuum level is counted from that bare underside too, so it includes any change that the sheet makes by moving the contact's top atoms.", "check_against_measurements": {"summary": "Against published spectra of 18 monolayers on clean conductors (such as those of Bruix et al.), hole barriers were 0.20 eV off (root mean square, and 0.64 at worst), and the change from one channel to another 0.13 eV off, while three monolayer transistors' electron barriers (Xing et al. and Liu et al.) were 0.16 to 0.63 eV under the calculated ones. The change from one contact to another is much less sure: in those spectra it was 0.23 eV off, no better than predicting no change (0.20), and in devices, mostly of thicker flakes that were calculated as one sheet, it was 0.34 eV off against 0.42, a gain that rests on one laboratory's series, with only 5 of 14 large calculated changes measured at half their size or more. One more measured contact gave no result, as its relaxation didn't settle. A later comparison, with one spectrum each of MoSSe, WSSe, PtTe₂, phosphorene, arsenene and PbI₂ (such as that of Sakano et al.), was worse: their hole barriers were 0.38 eV off (0.73 for phosphorene), and a change of channel 0.41 eV, against 0.73 for predicting none. Beyond those, only the dichalcogenides of Mo and W, PtSe₂, InSe and GaSe were compared. The other properties, the metallic compounds and most of the other contacts weren't.", "properties": {"electron barrier": {"bar": "missed, with an error of 0.23 eV in a change of contact in spectra, against 0.20 for predicting no change, though it met the bar in devices and, over all the spectra, for a change of channel", "least_change_taken_as_resolved": "0.45 eV"}, "hole barrier": {"bar": "missed, with an error of 0.23 eV in a change of contact in spectra, against 0.20 for predicting no change, though it met the bar in devices and, over all the spectra, for a change of channel", "least_change_taken_as_resolved": "0.45 eV"}}, "failed": {"a barrier's change between two contacts, against spectra": "an error in a change of 0.23 eV, against a bar of 0.40 and 0.20 for predicting no change, though it beat that against devices"}}, "limits": "This is an ideal, clean and static contact to an undoped sheet, unlike a metal that is evaporated straight onto one. The free sheet's edges are moved rigidly, which leaves out the contact's screening of the gap and the mixing of their states. Barriers read from transistors can be far lower. Only pure Fe, Co and Ni have spin, and no charge density wave is looked for, though a contact's free top layer can relax into one. A thin slab's work function and the change in its vacuum level swing with its thickness, and the sheet can settle differently on each slab. Here the two slabs' changes are 0.14 eV apart (3.4% of the work function).", "caution": "Some of these results are doubtful; see the notes after them.", "definitions": "The electron barrier is the sheet's conduction edge less the Fermi level, and the hole barrier the Fermi level less its valence edge. The spacing is between the two facing planes of atoms. The work of separation parts the two without letting either relax.", "free_sheet": {"structure": "ZrSe₃ type", "lattice_A": [3.761, 5.448], "ionisation_energy_eV": 5.752, "electron_affinity_eV": 4.528}, "values": {"electron_barrier_eV": 0.723, "hole_barrier_eV": 0.501, "work_function_of_slab_underside_eV": 4.028, "vacuum_level_change_on_adding_sheet_eV": 1.277, "rigid_work_of_separation_J_per_m2": 0.966, "spacing_between_outer_planes_A": 3.004}, "cells": [{"contact_thickness": "4 planes", "contact_strains": [0.0294, -0.0182], "area_A2": 122.95, "weight": 0.5, "values": {"electron_barrier_eV": 0.73, "hole_barrier_eV": 0.494, "work_function_of_slab_underside_eV": 3.966, "vacuum_level_change_on_adding_sheet_eV": 1.346, "rigid_work_of_separation_J_per_m2": 0.969, "spacing_between_outer_planes_A": 3.008}, "largest_force_eV_per_A": 0.028, "structure_from_learned_potential": {"cell_A": [[-7.522, 0.0, 0.0], [-3.761, -16.345, 0.0], [0.0, 0.0, 30.23]], "symbols": ["Zr", "Zr", "Se", "Se", "Se", "Se", "Se", "Se", "Zr", "Zr", "Se", "Se", "Se", "Se", "Se", "Se", "Zr", "Zr", "Se", "Se", "Se", "Se", "Se", "Se", "Zr", "Zr", "Se", "Se", "Se", "Se", "Se", "Se", "Zr", "Zr", "Se", "Se", "Se", "Se", "Se", "Se", "Zr", "Zr", "Se", "Se", "Se", "Se", "Se", "Se", "Zr", "Zr", "Zr", "Zr", "Zr", "Zr", "Zr", "Zr", "Zr", "Zr", "Zr", "C", "C", "C", "C", "C", "C", "C", "C", "C", "C", "C", "Zr", "Zr", "Zr", "Zr", "Zr", "Zr", "Zr", "Zr", "Zr", "Zr", "Zr", "C", "C", "C", "C", "C", "C", "C", "C", "C", "C", "C", "Zr", "Zr", "Zr", "Zr", "Zr", "Zr", "Zr", "Zr", "Zr", "Zr", "Zr", "C", "C", "C", "C", "C", "C", "C", "C", "C", "C", "C", "Zr", "Zr", "Zr", "Zr", "Zr", "Zr", "Zr", "Zr", "Zr", "Zr", "Zr", "C", "C", "C", "C", "C", "C", "C", "C", "C", "C", "C"], "positions_A": [[-16.492, -19.59, 21.542], [-14.59, -16.873, 18.524], [-16.513, -18.332, 16.953], [-14.616, -18.427, 23.195], [-16.388, -15.512, 16.963], [-14.602, -15.34, 23.19], [-16.475, -16.867, 20.519], [-14.614, -14.136, 19.595], [-16.49, -14.145, 21.58], [-14.69, -11.431, 18.595], [-16.581, -12.674, 16.979], [-14.614, -12.989, 23.23], [-16.604, -10.154, 17.09], [-14.623, -9.844, 23.181], [-16.54, -11.421, 20.577], [-14.607, -8.689, 19.574], [-12.731, -19.584, 21.549], [-10.807, -16.899, 18.511], [-12.809, -18.207, 16.991], [-10.848, -18.427, 23.192], [-12.588, -15.543, 17.063], [-10.846, -15.337, 23.193], [-12.706, -16.864, 20.52], [-10.84, -14.137, 19.608], [-12.728, -14.148, 21.571], [-10.922, -11.426, 18.606], [-12.774, -12.7, 16.979], [-10.858, -12.987, 23.23], [-12.876, -10.183, 16.951], [-10.858, -9.846, 23.177], [-12.785, -11.414, 20.568], [-10.862, -8.683, 19.56], [-12.734, -8.676, 21.546], [-10.795, -5.916, 18.471], [-12.619, -7.244, 16.947], [-10.845, -7.496, 23.175], [-12.72, -4.544, 16.975], [-10.85, -4.431, 23.166], [-12.696, -5.954, 20.475], [-10.847, -3.229, 19.582], [-8.973, -8.678, 21.537], [-7.048, -5.919, 18.482], [-8.816, -7.295, 16.956], [-7.091, -7.495, 23.174], [-8.99, -4.479, 16.936], [-7.087, -4.432, 23.166], [-8.941, -5.955, 20.477], [-7.095, -3.235, 19.568], [-6.137, -2.952, 14.015], [-3.076, -1.504, 13.997], [-0.009, 0.014, 14.001], [-7.877, -7.429, 14.031], [-4.802, -5.944, 14.089], [-1.702, -4.462, 14.022], [-9.561, -11.892, 14.04], [-6.481, -10.385, 14.005], [-3.42, -8.92, 13.96], [-8.221, -14.888, 14.037], [-5.131, -13.364, 14.031], [-6.02, -15.609, 13.942], [-10.449, -14.121, 13.963], [-7.334, -12.624, 13.96], [-3.894, -3.687, 13.954], [-0.809, -2.243, 13.94], [-5.304, -0.734, 13.91], [-5.667, -8.203, 13.94], [-2.602, -6.675, 13.942], [-7.01, -5.218, 13.951], [-4.225, -11.147, 13.941], [-8.695, -9.636, 13.944], [-0.855, -2.229, 11.68], [-5.3, -0.743, 11.68], [-5.984, -15.602, 11.68], [-2.564, -6.686, 11.68], [-7.009, -5.201, 11.68], [-3.932, -3.715, 11.68], [-4.274, -11.144, 11.68], [-8.719, -9.658, 11.68], [-5.642, -8.172, 11.68], [-10.428, -14.116, 11.68], [-7.351, -12.63, 11.68], [-8.206, -14.859, 11.702], [-5.129, -13.373, 11.702], [-9.574, -11.887, 11.702], [-6.154, -2.972, 11.702], [-3.077, -1.486, 11.702], [-3.761, -16.345, 11.702], [-7.864, -7.429, 11.702], [-4.787, -5.944, 11.702], [-1.71, -4.458, 11.702], [-6.496, -10.401, 11.702], [-3.419, -8.915, 11.702], [-3.077, -1.486, 9.36], [0.0, 0.0, 9.36], [-8.206, -14.859, 9.36], [-4.787, -5.944, 9.36], [-1.71, -4.458, 9.36], [-6.154, -2.972, 9.36], [-6.496, -10.401, 9.36], [-3.419, -8.915, 9.36], [-7.864, -7.429, 9.36], [-5.129, -13.373, 9.36], [-9.574, -11.887, 9.36], [-10.428, -14.116, 9.316], [-7.351, -12.63, 9.316], [-4.274, -11.144, 9.316], [-0.855, -2.229, 9.316], [-5.3, -0.743, 9.316], [-5.984, -15.602, 9.316], [-2.564, -6.686, 9.316], [-7.009, -5.201, 9.316], [-3.932, -3.715, 9.316], [-8.719, -9.658, 9.316], [-5.642, -8.172, 9.316], [-5.3, -0.743, 7.066], [-5.984, -15.602, 7.066], [-10.428, -14.116, 7.066], [-7.009, -5.201, 7.066], [-3.932, -3.715, 7.066], [-0.855, -2.229, 7.066], [-8.719, -9.658, 7.066], [-5.642, -8.172, 7.066], [-2.564, -6.686, 7.066], [-7.351, -12.63, 7.066], [-4.274, -11.144, 7.066], [-5.129, -13.373, 7.0], [-9.574, -11.887, 7.0], [-6.496, -10.401, 7.0], [-3.077, -1.486, 7.0], [0.0, 0.0, 7.0], [-8.206, -14.859, 7.0], [-4.787, -5.944, 7.0], [-1.71, -4.458, 7.0], [-6.154, -2.972, 7.0], [-3.419, -8.915, 7.0], [-7.864, -7.429, 7.0]]}, "structure_after_dft": {"cell_A": [[-7.522, 0.0, 0.0], [-3.761, -16.345, 0.0], [0.0, 0.0, 30.23]], "symbols": ["Zr", "Zr", "Se", "Se", "Se", "Se", "Se", "Se", "Zr", "Zr", "Se", "Se", "Se", "Se", "Se", "Se", "Zr", "Zr", "Se", "Se", "Se", "Se", "Se", "Se", "Zr", "Zr", "Se", "Se", "Se", "Se", "Se", "Se", "Zr", "Zr", "Se", "Se", "Se", "Se", "Se", "Se", "Zr", "Zr", "Se", "Se", "Se", "Se", "Se", "Se", "Zr", "Zr", "Zr", "Zr", "Zr", "Zr", "Zr", "Zr", "Zr", "Zr", "Zr", "C", "C", "C", "C", "C", "C", "C", "C", "C", "C", "C", "Zr", "Zr", "Zr", "Zr", "Zr", "Zr", "Zr", "Zr", "Zr", "Zr", "Zr", "C", "C", "C", "C", "C", "C", "C", "C", "C", "C", "C", "Zr", "Zr", "Zr", "Zr", "Zr", "Zr", "Zr", "Zr", "Zr", "Zr", "Zr", "C", "C", "C", "C", "C", "C", "C", "C", "C", "C", "C", "Zr", "Zr", "Zr", "Zr", "Zr", "Zr", "Zr", "Zr", "Zr", "Zr", "Zr", "C", "C", "C", "C", "C", "C", "C", "C", "C", "C", "C"], "positions_A": [[-16.507, -19.574, 21.536], [-14.62, -16.837, 18.565], [-16.531, -18.208, 16.993], [-14.628, -18.405, 23.169], [-16.454, -15.514, 16.957], [-14.622, -15.303, 23.171], [-16.504, -16.85, 20.559], [-14.63, -14.124, 19.568], [-16.508, -14.129, 21.549], [-14.69, -11.413, 18.547], [-16.565, -12.723, 16.966], [-14.626, -12.952, 23.174], [-16.572, -10.095, 17.078], [-14.634, -9.85, 23.16], [-16.531, -11.415, 20.555], [-14.622, -8.679, 19.561], [-12.747, -19.578, 21.54], [-10.85, -16.867, 18.557], [-12.828, -18.126, 17.015], [-10.866, -18.406, 23.168], [-12.658, -15.558, 17.046], [-10.867, -15.301, 23.175], [-12.738, -16.853, 20.557], [-10.862, -14.131, 19.574], [-12.746, -14.127, 21.54], [-10.905, -11.408, 18.561], [-12.758, -12.705, 16.968], [-10.87, -12.95, 23.173], [-12.83, -10.106, 16.95], [-10.868, -9.853, 23.156], [-12.777, -11.401, 20.541], [-10.872, -8.675, 19.555], [-12.746, -8.679, 21.532], [-10.84, -5.947, 18.534], [-12.684, -7.249, 16.983], [-10.859, -7.502, 23.159], [-12.739, -4.61, 16.985], [-10.867, -4.411, 23.165], [-12.722, -5.951, 20.538], [-10.862, -3.229, 19.568], [-8.985, -8.677, 21.525], [-7.056, -5.946, 18.544], [-8.881, -7.265, 16.973], [-7.102, -7.5, 23.157], [-8.992, -4.648, 16.956], [-7.102, -4.412, 23.163], [-8.968, -5.954, 20.527], [-7.109, -3.233, 19.563], [-6.139, -2.954, 14.011], [-3.078, -1.499, 14.0], [-0.002, 0.014, 13.998], [-7.884, -7.436, 14.007], [-4.802, -5.95, 14.062], [-1.698, -4.456, 14.015], [-9.559, -11.894, 14.038], [-6.474, -10.38, 14.007], [-3.421, -8.922, 13.975], [-8.218, -14.88, 14.016], [-5.136, -13.364, 14.024], [-6.016, -15.604, 13.95], [-10.452, -14.126, 13.961], [-7.339, -12.629, 13.961], [-3.895, -3.683, 13.958], [-0.818, -2.244, 13.947], [-5.308, -0.738, 13.918], [-5.666, -8.2, 13.936], [-2.607, -6.69, 13.951], [-7.013, -5.212, 13.96], [-4.229, -11.141, 13.942], [-8.697, -9.632, 13.944], [-0.855, -2.229, 11.689], [-5.3, -0.743, 11.689], [-5.984, -15.602, 11.689], [-2.564, -6.686, 11.689], [-7.009, -5.201, 11.689], [-3.932, -3.715, 11.689], [-4.274, -11.144, 11.689], [-8.719, -9.658, 11.689], [-5.642, -8.172, 11.689], [-10.428, -14.116, 11.689], [-7.351, -12.63, 11.689], [-8.206, -14.859, 11.689], [-5.129, -13.373, 11.689], [-9.574, -11.887, 11.689], [-6.154, -2.972, 11.689], [-3.077, -1.486, 11.689], [-3.761, -16.345, 11.689], [-7.864, -7.429, 11.689], [-4.787, -5.944, 11.689], [-1.71, -4.458, 11.689], [-6.496, -10.401, 11.689], [-3.419, -8.915, 11.689], [-3.077, -1.486, 9.358], [0.0, 0.0, 9.358], [-8.206, -14.859, 9.358], [-4.787, -5.944, 9.358], [-1.71, -4.458, 9.358], [-6.154, -2.972, 9.358], [-6.496, -10.401, 9.358], [-3.419, -8.915, 9.358], [-7.864, -7.429, 9.358], [-5.129, -13.373, 9.358], [-9.574, -11.887, 9.358], [-10.428, -14.116, 9.311], [-7.351, -12.63, 9.311], [-4.274, -11.144, 9.311], [-0.855, -2.229, 9.311], [-5.3, -0.743, 9.311], [-5.984, -15.602, 9.311], [-2.564, -6.686, 9.311], [-7.009, -5.201, 9.311], [-3.932, -3.715, 9.311], [-8.719, -9.658, 9.311], [-5.642, -8.172, 9.311], [-5.3, -0.743, 7.071], [-5.984, -15.602, 7.071], [-10.428, -14.116, 7.071], [-7.009, -5.201, 7.071], [-3.932, -3.715, 7.071], [-0.855, -2.229, 7.071], [-8.719, -9.658, 7.071], [-5.642, -8.172, 7.071], [-2.564, -6.686, 7.071], [-7.351, -12.63, 7.071], [-4.274, -11.144, 7.071], [-5.129, -13.373, 7.018], [-9.574, -11.887, 7.018], [-6.496, -10.401, 7.018], [-3.077, -1.486, 7.018], [0.0, 0.0, 7.018], [-8.206, -14.859, 7.018], [-4.787, -5.944, 7.018], [-1.71, -4.458, 7.018], [-6.154, -2.972, 7.018], [-3.419, -8.915, 7.018], [-7.864, -7.429, 7.018]]}}, {"contact_thickness": "5 planes", "contact_strains": [0.0294, -0.0182], "area_A2": 122.95, "weight": 0.5, "values": {"electron_barrier_eV": 0.717, "hole_barrier_eV": 0.507, "work_function_of_slab_underside_eV": 4.09, "vacuum_level_change_on_adding_sheet_eV": 1.209, "rigid_work_of_separation_J_per_m2": 0.963, "spacing_between_outer_planes_A": 3.0}, "largest_force_eV_per_A": 0.022, "structure_from_learned_potential": {"cell_A": [[-7.522, 0.0, 0.0], [-3.761, -16.345, 0.0], [0.0, 0.0, 32.592]], "symbols": ["Zr", "Zr", "Se", "Se", "Se", "Se", "Se", "Se", "Zr", "Zr", "Se", "Se", "Se", "Se", "Se", "Se", "Zr", "Zr", "Se", "Se", "Se", "Se", "Se", "Se", "Zr", "Zr", "Se", "Se", "Se", "Se", "Se", "Se", "Zr", "Zr", "Se", "Se", "Se", "Se", "Se", "Se", "Zr", "Zr", "Se", "Se", "Se", "Se", "Se", "Se", "Zr", "Zr", "Zr", "Zr", "Zr", "Zr", "Zr", "Zr", "Zr", "Zr", "Zr", "C", "C", "C", "C", "C", "C", "C", "C", "C", "C", "C", "Zr", "Zr", "Zr", "Zr", "Zr", "Zr", "Zr", "Zr", "Zr", "Zr", "Zr", "C", "C", "C", "C", "C", "C", "C", "C", "C", "C", "C", "Zr", "Zr", "Zr", "Zr", "Zr", "Zr", "Zr", "Zr", "Zr", "Zr", "Zr", "C", "C", "C", "C", "C", "C", "C", "C", "C", "C", "C", "Zr", "Zr", "Zr", "Zr", "Zr", "Zr", "Zr", "Zr", "Zr", "Zr", "Zr", "C", "C", "C", "C", "C", "C", "C", "C", "C", "C", "C", "Zr", "Zr", "Zr", "Zr", "Zr", "Zr", "Zr", "Zr", "Zr", "Zr", "Zr", "C", "C", "C", "C", "C", "C", "C", "C", "C", "C", "C"], "positions_A": [[-14.096, -16.608, 23.912], [-12.173, -13.92, 20.876], [-14.172, -15.228, 19.355], [-12.214, -15.451, 25.555], [-13.955, -12.567, 19.427], [-12.206, -12.356, 25.559], [-14.072, -13.886, 22.887], [-12.202, -11.16, 21.971], [-14.089, -11.169, 23.934], [-12.284, -8.451, 20.962], [-14.136, -9.728, 19.338], [-12.218, -10.007, 25.592], [-14.239, -7.209, 19.308], [-12.225, -6.871, 25.53], [-14.147, -8.438, 22.925], [-12.229, -5.706, 21.914], [-10.335, -16.613, 23.904], [-8.432, -13.895, 20.889], [-10.354, -15.348, 19.321], [-8.459, -15.452, 25.558], [-10.231, -12.535, 19.325], [-8.441, -12.359, 25.555], [-10.318, -13.889, 22.884], [-8.454, -11.159, 21.959], [-10.328, -11.167, 23.944], [-8.53, -8.456, 20.951], [-10.421, -9.703, 19.34], [-8.451, -10.009, 25.592], [-10.444, -7.179, 19.447], [-8.468, -6.868, 25.535], [-10.379, -8.444, 22.935], [-8.45, -5.712, 21.928], [-10.339, -5.702, 23.89], [-8.415, -2.942, 20.84], [-10.186, -4.317, 19.314], [-8.458, -4.519, 25.527], [-10.356, -1.504, 19.295], [-8.451, -1.456, 25.529], [-10.309, -2.978, 22.835], [-8.46, -0.258, 21.93], [-6.578, -5.7, 23.9], [-4.641, -2.938, 20.83], [-6.467, -4.265, 19.304], [-4.69, -4.522, 25.529], [-6.565, -1.564, 19.336], [-4.693, -1.456, 25.528], [-6.541, -2.977, 22.834], [-4.689, -0.252, 21.944], [-6.169, -2.973, 16.44], [-3.07, -1.49, 16.375], [0.015, 0.018, 16.367], [-7.85, -7.414, 16.358], [-4.788, -5.949, 16.314], [-1.722, -4.458, 16.383], [-9.589, -11.917, 16.39], [-6.499, -10.393, 16.384], [-3.408, -8.921, 16.392], [-8.207, -14.877, 16.35], [-5.138, -13.36, 16.353], [-5.94, -15.617, 16.3], [-10.434, -14.106, 16.271], [-7.388, -12.639, 16.302], [-3.969, -3.703, 16.302], [-0.854, -2.245, 16.311], [-5.263, -0.715, 16.314], [-5.592, -8.176, 16.3], [-2.54, -6.663, 16.303], [-7.034, -5.231, 16.3], [-4.294, -11.149, 16.323], [-8.7, -9.65, 16.321], [-0.855, -2.229, 14.036], [-5.3, -0.743, 14.036], [-5.984, -15.602, 14.036], [-2.564, -6.686, 14.036], [-7.009, -5.201, 14.036], [-3.932, -3.715, 14.036], [-4.274, -11.144, 14.036], [-8.719, -9.658, 14.036], [-5.642, -8.172, 14.036], [-10.428, -14.116, 14.036], [-7.351, -12.63, 14.036], [-8.206, -14.859, 14.06], [-5.129, -13.373, 14.06], [-9.574, -11.887, 14.06], [-6.154, -2.972, 14.06], [-3.077, -1.486, 14.06], [-3.761, -16.345, 14.06], [-7.864, -7.429, 14.06], [-4.787, -5.944, 14.06], [-1.71, -4.458, 14.06], [-6.496, -10.401, 14.06], [-3.419, -8.915, 14.06], [-3.077, -1.486, 11.693], [0.0, 0.0, 11.693], [-8.206, -14.859, 11.693], [-4.787, -5.944, 11.693], [-1.71, -4.458, 11.693], [-6.154, -2.972, 11.693], [-6.496, -10.401, 11.693], [-3.419, -8.915, 11.693], [-7.864, -7.429, 11.693], [-5.129, -13.373, 11.693], [-9.574, -11.887, 11.693], [-10.428, -14.116, 11.681], [-7.351, -12.63, 11.681], [-4.274, -11.144, 11.681], [-0.855, -2.229, 11.681], [-5.3, -0.743, 11.681], [-5.984, -15.602, 11.681], [-2.564, -6.686, 11.681], [-7.009, -5.201, 11.681], [-3.932, -3.715, 11.681], [-8.719, -9.658, 11.681], [-5.642, -8.172, 11.681], [-5.3, -0.743, 9.363], [-5.984, -15.602, 9.363], [-10.428, -14.116, 9.363], [-7.009, -5.201, 9.363], [-3.932, -3.715, 9.363], [-0.855, -2.229, 9.363], [-8.719, -9.658, 9.363], [-5.642, -8.172, 9.363], [-2.564, -6.686, 9.363], [-7.351, -12.63, 9.363], [-4.274, -11.144, 9.363], [-5.129, -13.373, 9.329], [-9.574, -11.887, 9.329], [-6.496, -10.401, 9.329], [-3.077, -1.486, 9.329], [0.0, 0.0, 9.329], [-8.206, -14.859, 9.329], [-4.787, -5.944, 9.329], [-1.71, -4.458, 9.329], [-6.154, -2.972, 9.329], [-3.419, -8.915, 9.329], [-7.864, -7.429, 9.329], [-3.761, -16.345, 7.074], [-8.206, -14.859, 7.074], [-5.129, -13.373, 7.074], [-1.71, -4.458, 7.074], [-6.154, -2.972, 7.074], [-3.077, -1.486, 7.074], [-3.419, -8.915, 7.074], [-7.864, -7.429, 7.074], [-4.787, -5.944, 7.074], [-9.574, -11.887, 7.074], [-6.496, -10.401, 7.074], [-7.351, -12.63, 7.0], [-4.274, -11.144, 7.0], [-8.719, -9.658, 7.0], [-5.3, -0.743, 7.0], [-5.984, -15.602, 7.0], [-10.428, -14.116, 7.0], [-7.009, -5.201, 7.0], [-3.932, -3.715, 7.0], [-0.855, -2.229, 7.0], [-5.642, -8.172, 7.0], [-2.564, -6.686, 7.0]]}, "structure_after_dft": {"cell_A": [[-7.522, 0.0, 0.0], [-3.761, -16.345, 0.0], [0.0, 0.0, 32.592]], "symbols": ["Zr", "Zr", "Se", "Se", "Se", "Se", "Se", "Se", "Zr", "Zr", "Se", "Se", "Se", "Se", "Se", "Se", "Zr", "Zr", "Se", "Se", "Se", "Se", "Se", "Se", "Zr", "Zr", "Se", "Se", "Se", "Se", "Se", "Se", "Zr", "Zr", "Se", "Se", "Se", "Se", "Se", "Se", "Zr", "Zr", "Se", "Se", "Se", "Se", "Se", "Se", "Zr", "Zr", "Zr", "Zr", "Zr", "Zr", "Zr", "Zr", "Zr", "Zr", "Zr", "C", "C", "C", "C", "C", "C", "C", "C", "C", "C", "C", "Zr", "Zr", "Zr", "Zr", "Zr", "Zr", "Zr", "Zr", "Zr", "Zr", "Zr", "C", "C", "C", "C", "C", "C", "C", "C", "C", "C", "C", "Zr", "Zr", "Zr", "Zr", "Zr", "Zr", "Zr", "Zr", "Zr", "Zr", "Zr", "C", "C", "C", "C", "C", "C", "C", "C", "C", "C", "C", "Zr", "Zr", "Zr", "Zr", "Zr", "Zr", "Zr", "Zr", "Zr", "Zr", "Zr", "C", "C", "C", "C", "C", "C", "C", "C", "C", "C", "C", "Zr", "Zr", "Zr", "Zr", "Zr", "Zr", "Zr", "Zr", "Zr", "Zr", "Zr", "C", "C", "C", "C", "C", "C", "C", "C", "C", "C", "C"], "positions_A": [[-14.112, -16.602, 23.888], [-12.215, -13.89, 20.906], [-14.192, -15.151, 19.362], [-12.23, -15.429, 25.516], [-14.024, -12.574, 19.399], [-12.232, -12.326, 25.526], [-14.102, -13.878, 22.907], [-12.227, -11.155, 21.926], [-14.111, -11.151, 23.891], [-12.271, -8.434, 20.913], [-14.123, -9.734, 19.323], [-12.235, -9.975, 25.524], [-14.194, -7.126, 19.302], [-12.233, -6.876, 25.505], [-14.143, -8.425, 22.892], [-12.237, -5.699, 21.904], [-10.349, -16.598, 23.884], [-8.461, -13.861, 20.914], [-10.372, -15.233, 19.342], [-8.471, -15.429, 25.517], [-10.298, -12.541, 19.308], [-8.464, -12.328, 25.522], [-10.347, -13.874, 22.908], [-8.474, -11.149, 21.92], [-10.351, -11.154, 23.9], [-8.532, -8.438, 20.897], [-10.409, -9.751, 19.32], [-8.469, -9.977, 25.526], [-10.417, -7.124, 19.425], [-8.477, -6.874, 25.508], [-10.374, -8.439, 22.906], [-8.465, -5.704, 21.909], [-10.35, -5.701, 23.874], [-8.422, -2.971, 20.892], [-10.248, -4.292, 19.325], [-8.467, -4.523, 25.505], [-10.357, -1.668, 19.309], [-8.467, -1.436, 25.512], [-10.332, -2.978, 22.876], [-8.474, -0.257, 21.911], [-6.59, -5.702, 23.881], [-4.682, -2.971, 20.883], [-6.526, -4.275, 19.328], [-4.702, -4.525, 25.508], [-6.581, -1.634, 19.333], [-4.71, -1.435, 25.514], [-6.565, -2.976, 22.886], [-4.705, -0.253, 21.917], [-6.17, -2.978, 16.424], [-3.064, -1.483, 16.373], [0.014, 0.017, 16.371], [-7.842, -7.408, 16.368], [-4.788, -5.95, 16.337], [-1.729, -4.464, 16.367], [-9.585, -11.907, 16.375], [-6.504, -10.394, 16.384], [-3.405, -8.921, 16.399], [-8.207, -14.872, 16.364], [-5.13, -13.36, 16.361], [-5.946, -15.621, 16.302], [-10.437, -14.11, 16.274], [-7.385, -12.631, 16.306], [-3.976, -3.719, 16.308], [-0.858, -2.24, 16.316], [-5.261, -0.711, 16.315], [-5.596, -8.17, 16.299], [-2.541, -6.659, 16.298], [-7.036, -5.231, 16.291], [-4.299, -11.155, 16.318], [-8.707, -9.66, 16.317], [-0.855, -2.229, 14.048], [-5.3, -0.743, 14.048], [-5.984, -15.602, 14.048], [-2.564, -6.686, 14.048], [-7.009, -5.201, 14.048], [-3.932, -3.715, 14.048], [-4.274, -11.144, 14.048], [-8.719, -9.658, 14.048], [-5.642, -8.172, 14.048], [-10.428, -14.116, 14.048], [-7.351, -12.63, 14.048], [-8.206, -14.859, 14.055], [-5.129, -13.373, 14.055], [-9.574, -11.887, 14.055], [-6.154, -2.972, 14.055], [-3.077, -1.486, 14.055], [-3.761, -16.345, 14.055], [-7.864, -7.429, 14.055], [-4.787, -5.944, 14.055], [-1.71, -4.458, 14.055], [-6.496, -10.401, 14.055], [-3.419, -8.915, 14.055], [-3.077, -1.486, 11.71], [0.0, 0.0, 11.71], [-8.206, -14.859, 11.71], [-4.787, -5.944, 11.71], [-1.71, -4.458, 11.71], [-6.154, -2.972, 11.71], [-6.496, -10.401, 11.71], [-3.419, -8.915, 11.71], [-7.864, -7.429, 11.71], [-5.129, -13.373, 11.71], [-9.574, -11.887, 11.71], [-10.428, -14.116, 11.682], [-7.351, -12.63, 11.682], [-4.274, -11.144, 11.682], [-0.855, -2.229, 11.682], [-5.3, -0.743, 11.682], [-5.984, -15.602, 11.682], [-2.564, -6.686, 11.682], [-7.009, -5.201, 11.682], [-3.932, -3.715, 11.682], [-8.719, -9.658, 11.682], [-5.642, -8.172, 11.682], [-5.3, -0.743, 9.367], [-5.984, -15.602, 9.367], [-10.428, -14.116, 9.367], [-7.009, -5.201, 9.367], [-3.932, -3.715, 9.367], [-0.855, -2.229, 9.367], [-8.719, -9.658, 9.367], [-5.642, -8.172, 9.367], [-2.564, -6.686, 9.367], [-7.351, -12.63, 9.367], [-4.274, -11.144, 9.367], [-5.129, -13.373, 9.326], [-9.574, -11.887, 9.326], [-6.496, -10.401, 9.326], [-3.077, -1.486, 9.326], [0.0, 0.0, 9.326], [-8.206, -14.859, 9.326], [-4.787, -5.944, 9.326], [-1.71, -4.458, 9.326], [-6.154, -2.972, 9.326], [-3.419, -8.915, 9.326], [-7.864, -7.429, 9.326], [-3.761, -16.345, 7.086], [-8.206, -14.859, 7.086], [-5.129, -13.373, 7.086], [-1.71, -4.458, 7.086], [-6.154, -2.972, 7.086], [-3.077, -1.486, 7.086], [-3.419, -8.915, 7.086], [-7.864, -7.429, 7.086], [-4.787, -5.944, 7.086], [-9.574, -11.887, 7.086], [-6.496, -10.401, 7.086], [-7.351, -12.63, 7.033], [-4.274, -11.144, 7.033], [-8.719, -9.658, 7.033], [-5.3, -0.743, 7.033], [-5.984, -15.602, 7.033], [-10.428, -14.116, 7.033], [-7.009, -5.201, 7.033], [-3.932, -3.715, 7.033], [-0.855, -2.229, 7.033], [-5.642, -8.172, 7.033], [-2.564, -6.686, 7.033]]}}], "notes_on_the_results": {"notes": ["a bond in the sheet has changed by over 10%, so the barriers only say where the free sheet's edges would lie"]}, "run_times": ["starting structure from the learned potential PET-MAD, 2 runs (136 to 158 atoms): 145 to 147 s each on 16 vCPUs (AMD EPYC).", "r²SCAN+rVV10 relaxation in our DFT code, 2 runs (136 to 158 atoms): 1,286 to 1,510 s each on 60 vCPUs (AMD EPYC).", "r²SCAN+rVV10 single point in our DFT code, 2 runs (136 to 158 atoms): 428 to 482 s each on 60 vCPUs (AMD EPYC, Intel Xeon).", "r²SCAN+rVV10 single points on the whole and its two parts in our DFT code, 2 runs (136 to 158 atoms): 319 to 829 s each on 60 vCPUs (AMD EPYC, Intel Xeon).", "single point in r²SCAN+rVV10, in our DFT code, 2 runs (88 to 110 atoms): 95 to 162 s each on 16 vCPUs (AMD EPYC, Intel Xeon)."]}